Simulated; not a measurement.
{"material": "amorphous B₀.₇La₀.₃O₁.₅ on monolayer WSe₂", "family": "amorphous insulators on monolayer channels", "design": {"channel": "WSe2", "host": "B", "guest": "La", "share": 0.3, "nitrogen": 0}, "what": "one periodic stack of amorphous B₀.₇La₀.₃O₁.₅ and monolayer WSe₂, with two interfaces", "formula": "La16W12B38H8O85Se24", "method": "A stack is periodic, with one perfect trigonal prismatic sheet of 12 formula units between the two faces of a film of the insulator. The film was melted and quenched alone by the learned potential PET-MAD, with every mass set to 25 u, and four hydrogens on each face, which extra anions balance (two H₂O in an oxide). Restraints kept it within 21 Å, the anions apart, and each hydrogen on an anion near its face. That potential, with D3's dispersion, laid the sheet on the film and set the stack's height. Then r²SCAN+rVV10 relaxed its atoms for up to about eight steps at Γ, and r²SCAN at one other k-point lined up the sheet and the film's middle by the potentials at their atoms. The insulator's edges are medians over 6 cells of the glass alone, which PET-MAD quenched and r²SCAN relaxed. They are from PBE0 with 1/ε∞ of exact exchange, in one snapshot of PET-MAD's zero-point and 300 K vibrations. The sheet is cut from the 2H crystal, as r²SCAN+rVV10 relaxes that. Its edges are the free sheet's in HSE06, each moved as spin–orbit coupling moves r²SCAN's. The code is our DFT code, but for the crystal, the spin–orbit shifts and the glass's ε∞, which are VASP's.", "check_against_measurements": {"summary": "This method failed its check, against 20 barriers for holes by photoemission on MoS₂ and WS₂ of one or more layers. A change of insulator was 1.31 eV off (root mean square), where 0.5 was allowed and predicting no change gives 1.28. The values were 1.0 eV off, and the worst, one each of TiO₂ and ZnO, 2.5 eV. Three changes of channel on silica were 0.95 eV off, against 0.57. Six conduction edges by internal photoemission were from 0.4 eV too low to 1.4 eV too high. These figures are from before hydrogen was tethered to the anions in the melt. The channel's gap, which the barrier for electrons subtracts, is unchecked, as are the density, the permittivity and the bonds.", "properties": {}}, "caveats": ["The barriers rest on the dipoles of the film's faces, which the potential and the assumed amount of hydrogen set, and the standard errors leave that out. The potential feels no long-range field, and nothing keeps a film unpolarised. So a stack's barriers are for the film's middle, between faces whose own can differ by 2 eV. An insulator that is grown on a sheet may meet it quite differently, and its screening of the sheet's gap isn't included.", "A stack has a gap if r²SCAN gives it over 0.3 eV at its one k-point. The others are averaged in, and the mean is unsound if they are the majority.", "By our own rule, a cell is partly crystallised if its cations' strongest Bragg peak is over half a perfect crystal's. Glassy ones have 0.15 to 0.4 of it, and some lie between.", "The hybrid's gaps of these glasses can miss those of real films by about 2 eV either way. Silica's is 9.9 eV against a measured 8.9 (Afanas'ev and Stesmans, 2000).", "The quick quench leaves defects in some films, such as molecules of water, or silicon with under four anions."], "this_stack": {"electron_barrier_ev": 2.902, "hole_barrier_ev": 2.93, "r2scan_gap_at_one_k_point_ev": 2.295}, "mean_of_all_stacks": {"electron_barrier_ev": 2.69, "hole_barrier_ev": 3.142, "percent_with_a_gap": 100.0}, "partly_crystallised": false, "strongest_bragg_peak_of_the_cations": 0.151, "closest_pair_across_without_hydrogen": {"atoms": "Se–O", "angstrom": 3.15}, "hydrogens_on_no_anion": 0, "oxygens_with_two_or_more_hydrogens": 1, "quench_ps": 15.9, "structure_from_learned_potential": {"lattice_angstrom": [[11.424, 0.0, 0.0], [-5.712, 9.894, 0.0], [0.0, 0.0, 27.201]], "sites_fractional": [["W", 0.1592, 0.6714, 0.0615], ["Se", 0.8259, 0.3381, 0.0005], ["Se", 0.8268, 0.3391, 0.1223], ["W", 0.3251, 0.0046, 0.0613], ["Se", 0.9927, 0.6715, 0.0003], ["Se", 0.9927, 0.6721, 0.1226], ["W", 0.159, 0.1718, 0.0611], ["Se", 0.8248, 0.838, 0.0012], ["Se", 0.8259, 0.8382, 0.1229], ["W", 0.3253, 0.504, 0.0616], ["Se", 0.9917, 0.1713, 0.0003], ["Se", 0.9934, 0.1721, 0.1229], ["W", 0.4922, 0.8385, 0.062], ["Se", 0.1595, 0.5047, 0.0004], ["Se", 0.1599, 0.5056, 0.123], ["W", 0.4915, 0.3381, 0.0611], ["Se", 0.1588, 0.0048, 0.9999], ["Se", 0.1587, 0.0051, 0.1221], ["W", 0.6587, 0.6711, 0.0621], ["Se", 0.3257, 0.3382, 0.9997], ["Se", 0.3251, 0.3371, 0.1226], ["W", 0.8259, 0.0055, 0.062], ["Se", 0.4933, 0.672, 0.0013], ["Se", 0.4912, 0.6708, 0.1228], ["W", 0.6592, 0.1719, 0.0618], ["Se", 0.3262, 0.8381, 0.0004], ["Se", 0.3251, 0.8386, 0.1228], ["W", 0.826, 0.5054, 0.0614], ["Se", 0.4929, 0.1716, 0.0003], ["Se", 0.4915, 0.1713, 0.1225], ["W", 0.9925, 0.8383, 0.0614], ["Se", 0.659, 0.5052, 0.0003], ["Se", 0.6582, 0.5036, 0.1223], ["W", 0.9935, 0.3386, 0.0617], ["Se", 0.6592, 0.0058, 0.0012], ["Se", 0.6588, 0.0051, 0.1231], ["O", 0.7309, 0.6909, 0.5133], ["La", 0.0891, 0.9306, 0.7083], ["O", 0.0843, 0.342, 0.7265], ["O", 0.1517, 0.0474, 0.7859], ["B", 0.8519, 0.6264, 0.672], ["O", 0.8279, 0.6308, 0.4041], ["La", 0.9962, 0.0851, 0.4176], ["O", 0.9323, 0.1494, 0.6393], ["O", 0.5214, 0.5207, 0.3946], ["O", 0.0427, 0.0182, 0.6313], ["O", 0.0238, 0.3129, 0.4362], ["O", 0.3131, 0.062, 0.2314], ["O", 0.5718, 0.133, 0.8662], ["B", 0.1307, 0.2076, 0.2855], ["B", 0.7499, 0.3795, 0.2725], ["B", 0.4215, 0.2989, 0.7598], ["O", 0.579, 0.4841, 0.5525], ["La", 0.6657, 0.2244, 0.731], ["B", 0.8338, 0.1634, 0.6636], ["O", 0.904, 0.883, 0.4748], ["O", 0.4506, 0.1173, 0.4191], ["O", 0.8584, 0.5091, 0.2611], ["B", 0.5971, 0.6027, 0.5291], ["O", 0.5428, 0.2083, 0.664], ["O", 0.944, 0.6143, 0.6427], ["O", 0.9098, 0.7172, 0.7107], ["O", 0.9378, 0.7422, 0.8224], ["O", 0.6718, 0.5311, 0.2416], ["O", 0.397, 0.8683, 0.6827], ["B", 0.4491, 0.5628, 0.413], ["B", 0.8853, 0.8217, 0.8406], ["B", 0.8687, 0.7478, 0.3858], ["B", 0.0239, 0.6934, 0.8294], ["B", 0.9112, 0.0132, 0.6323], ["B", 0.3805, 0.9128, 0.7291], ["O", 0.6337, 0.1377, 0.3782], ["O", 0.3892, 0.2602, 0.3363], ["O", 0.6184, 0.7091, 0.232], ["La", 0.5821, 0.845, 0.8079], ["B", 0.3051, 0.7447, 0.6589], ["O", 0.1321, 0.312, 0.5637], ["B", 0.1971, 0.0545, 0.242], ["O", 0.3518, 0.9508, 0.5285], ["O", 0.1084, 0.204, 0.8294], ["O", 0.9142, 0.3775, 0.7621], ["O", 0.4476, 0.4721, 0.232], ["La", 0.6001, 0.3504, 0.3922], ["O", 0.4942, 0.4095, 0.7308], ["B", 0.2484, 0.7316, 0.8596], ["O", 0.9971, 0.5758, 0.8081], ["O", 0.9158, 0.865, 0.3689], ["O", 0.0696, 0.9443, 0.2466], ["O", 0.6651, 0.8744, 0.8975], ["La", 0.9393, 0.6664, 0.4884], ["O", 0.3163, 0.4081, 0.6563], ["O", 0.0717, 0.5589, 0.5905], ["O", 0.0973, 0.4013, 0.8098], ["B", 0.0297, 0.3677, 0.7651], ["O", 0.2126, 0.6075, 0.8787], ["B", 0.216, 0.8681, 0.5189], ["O", 0.8514, 0.9329, 0.6766], ["B", 0.7283, 0.9468, 0.5624], ["O", 0.7053, 0.2785, 0.2373], ["O", 0.8327, 0.9543, 0.5885], ["O", 0.6588, 0.8348, 0.7273], ["B", 0.9506, 0.378, 0.4346], ["B", 0.1552, 0.2196, 0.5419], ["B", 0.527, 0.0577, 0.411], ["O", 0.5497, 0.3544, 0.4794], ["B", 0.433, 0.3185, 0.8779], ["O", 0.2864, 0.7699, 0.611], ["O", 0.1325, 0.7638, 0.5501], ["O", 0.201, 0.1805, 0.2502], ["O", 0.4902, 0.9826, 0.7587], ["B", 0.7435, 0.9344, 0.6986], ["O", 0.2269, 0.4059, 0.8767], ["O", 0.1983, 0.1393, 0.5665], ["O", 0.5024, 0.6289, 0.7845], ["O", 0.9981, 0.4972, 0.4595], ["O", 0.3727, 0.6014, 0.4325], ["La", 0.5014, 0.3809, 0.6383], ["O", 0.3712, 0.8244, 0.8449], ["O", 0.5153, 0.4429, 0.8764], ["O", 0.1623, 0.216, 0.4921], ["O", 0.2565, 0.0447, 0.6344], ["O", 0.2551, 0.625, 0.6809], ["B", 0.7674, 0.1816, 0.391], ["O", 0.7441, 0.1183, 0.8134], ["O", 0.5136, 0.9481, 0.4336], ["B", 0.5488, 0.3621, 0.529], ["O", 0.8253, 0.1075, 0.3878], ["O", 0.7873, 0.8213, 0.8143], ["O", 0.1562, 0.888, 0.4795], ["B", 0.191, 0.6846, 0.5715], ["O", 0.35, 0.1919, 0.8774], ["La", 0.3443, 0.0193, 0.8236], ["La", 0.4622, 0.2832, 0.2543], ["O", 0.497, 0.6268, 0.5238], ["O", 0.2971, 0.286, 0.7767], ["O", 0.7154, 0.5544, 0.6693], ["La", 0.4654, 0.0399, 0.6081], ["O", 0.4972, 0.2508, 0.559], ["La", 0.6977, 0.6229, 0.7589], ["La", 0.4759, 0.8208, 0.5007], ["O", 0.1446, 0.7674, 0.8544], ["B", 0.1678, 0.0693, 0.6104], ["B", 0.1836, 0.1739, 0.7981], ["O", 0.7216, 0.8968, 0.5134], ["La", 0.3252, 0.1306, 0.4818], ["B", 0.7903, 0.8284, 0.4999], ["B", 0.268, 0.21, 0.359], ["O", 0.9243, 0.8866, 0.8853], ["B", 0.8082, 0.593, 0.249], ["O", 0.8397, 0.2822, 0.6646], ["O", 0.4255, 0.6161, 0.8862], ["B", 0.0243, 0.81, 0.2512], ["B", 0.5734, 0.5739, 0.2346], ["O", 0.1058, 0.7595, 0.2624], ["B", 0.6658, 0.1321, 0.8426], ["O", 0.4598, 0.2098, 0.7716], ["O", 0.2605, 0.6561, 0.5341], ["B", 0.9515, 0.569, 0.5963], ["O", 0.2565, 0.8921, 0.7424], ["B", 0.1415, 0.3348, 0.8392], ["O", 0.8262, 0.3165, 0.4098], ["B", 0.8885, 0.4738, 0.7834], ["O", 0.7329, 0.0523, 0.6899], ["O", 0.626, 0.9702, 0.5733], ["O", 0.8857, 0.7286, 0.2439], ["La", 0.3319, 0.5005, 0.7334], ["O", 0.0457, 0.253, 0.2731], ["B", 0.2892, 0.5456, 0.8809], ["O", 0.2425, 0.1759, 0.4068], ["O", 0.1487, 0.1919, 0.3345], ["La", 0.102, 0.3954, 0.6394], ["La", 0.1875, 0.4568, 0.4908], ["O", 0.8669, 0.5435, 0.5595], ["O", 0.7648, 0.4544, 0.7764], ["O", 0.6691, 0.355, 0.311], ["H", 0.0382, 0.2564, 0.238], ["H", 0.7583, 0.3033, 0.2073], ["H", 0.7154, 0.7624, 0.235], ["H", 0.0572, 0.6623, 0.2652], ["H", 0.4634, 0.5541, 0.8827], ["H", 0.7522, 0.88, 0.9021], ["H", 0.9942, 0.8801, 0.9026], ["H", 0.5983, 0.7942, 0.9147]]}, "structure_after_r2scan": {"lattice_angstrom": [[11.424, 0.0, 0.0], [-5.712, 9.894, 0.0], [0.0, 0.0, 27.201]], "sites_fractional": [["W", 0.1632, 0.7332, 0.0564], ["Se", 0.8295, 0.3995, 0.9951], ["Se", 0.83, 0.4009, 0.1173], ["W", 0.3297, 0.0665, 0.0562], ["Se", 0.997, 0.7337, 0.9947], ["Se", 0.9967, 0.7331, 0.1179], ["W", 0.1623, 0.2326, 0.0556], ["Se", 0.8297, 0.9004, 0.9964], ["Se", 0.8292, 0.8995, 0.1184], ["W", 0.3295, 0.5657, 0.0563], ["Se", 0.9946, 0.2325, 0.9948], ["Se", 0.9971, 0.233, 0.1179], ["W", 0.4959, 0.9005, 0.0567], ["Se", 0.1623, 0.5654, 0.9954], ["Se", 0.1636, 0.5665, 0.1179], ["W", 0.4959, 0.3995, 0.0558], ["Se", 0.1627, 0.0654, 0.9945], ["Se", 0.1631, 0.067, 0.1171], ["W", 0.6622, 0.7332, 0.0568], ["Se", 0.3297, 0.3991, 0.9942], ["Se", 0.3281, 0.3982, 0.1171], ["W", 0.8287, 0.0669, 0.057], ["Se", 0.4962, 0.7342, 0.9956], ["Se", 0.495, 0.7328, 0.118], ["W", 0.6622, 0.2332, 0.0566], ["Se", 0.3297, 0.8999, 0.9945], ["Se", 0.329, 0.9, 0.1179], ["W", 0.8299, 0.5674, 0.0559], ["Se", 0.4965, 0.233, 0.9946], ["Se", 0.4956, 0.2338, 0.1178], ["W", 0.9964, 0.8995, 0.0566], ["Se", 0.6625, 0.5672, 0.9945], ["Se", 0.6629, 0.566, 0.117], ["W", 0.9966, 0.3995, 0.0566], ["Se", 0.6627, 0.0676, 0.9954], ["Se", 0.6619, 0.0665, 0.1185], ["O", 0.722, 0.6612, 0.5109], ["La", 0.0711, 0.8954, 0.7084], ["O", 0.0751, 0.3115, 0.7215], ["O", 0.1281, 0.0129, 0.7864], ["B", 0.8462, 0.5982, 0.6833], ["O", 0.8349, 0.6154, 0.4065], ["La", 0.0035, 0.072, 0.4203], ["O", 0.9211, 0.1339, 0.6347], ["O", 0.533, 0.5221, 0.3992], ["O", 0.0377, 0.0066, 0.6353], ["O", 0.0501, 0.3117, 0.4342], ["O", 0.3304, 0.0898, 0.2209], ["O", 0.5497, 0.089, 0.8705], ["B", 0.1239, 0.1829, 0.2905], ["B", 0.7648, 0.3993, 0.2746], ["B", 0.4034, 0.2637, 0.7595], ["O", 0.5723, 0.4596, 0.553], ["La", 0.6601, 0.2039, 0.732], ["B", 0.8248, 0.1532, 0.6585], ["O", 0.8998, 0.8582, 0.4757], ["O", 0.4425, 0.1017, 0.4139], ["O", 0.8732, 0.5316, 0.2657], ["B", 0.588, 0.5714, 0.5253], ["O", 0.5289, 0.1812, 0.6658], ["O", 0.9474, 0.6217, 0.6495], ["O", 0.8906, 0.6851, 0.7234], ["O", 0.9034, 0.6835, 0.8362], ["O", 0.6854, 0.5442, 0.2421], ["O", 0.3925, 0.8457, 0.6868], ["B", 0.4588, 0.5673, 0.413], ["B", 0.8682, 0.7824, 0.8483], ["B", 0.8784, 0.7332, 0.3884], ["B", 0.0045, 0.6531, 0.8383], ["B", 0.9039, 0.998, 0.6327], ["B", 0.3721, 0.892, 0.7323], ["O", 0.6459, 0.1386, 0.387], ["O", 0.4004, 0.2701, 0.3382], ["O", 0.6291, 0.717, 0.2239], ["La", 0.5735, 0.8237, 0.8097], ["B", 0.3017, 0.7236, 0.6624], ["O", 0.1357, 0.2869, 0.5637], ["B", 0.2116, 0.0724, 0.2339], ["O", 0.3548, 0.9278, 0.5297], ["O", 0.0937, 0.1795, 0.8282], ["O", 0.9157, 0.3551, 0.762], ["O", 0.462, 0.4794, 0.228], ["La", 0.6014, 0.3429, 0.394], ["O", 0.4811, 0.3788, 0.7332], ["B", 0.2341, 0.7044, 0.8614], ["O", 0.988, 0.5401, 0.8157], ["O", 0.9278, 0.8505, 0.3712], ["O", 0.0848, 0.9591, 0.2315], ["O", 0.6961, 0.9121, 0.8946], ["La", 0.9431, 0.6454, 0.4919], ["O", 0.3212, 0.3939, 0.6554], ["O", 0.066, 0.5482, 0.5984], ["O", 0.1151, 0.3893, 0.8028], ["B", 0.0314, 0.346, 0.761], ["O", 0.2009, 0.5803, 0.8803], ["B", 0.219, 0.8474, 0.5202], ["O", 0.8417, 0.9236, 0.6777], ["B", 0.7227, 0.9197, 0.5629], ["O", 0.7238, 0.3042, 0.237], ["O", 0.8292, 0.9306, 0.5887], ["O", 0.6564, 0.8433, 0.7317], ["B", 0.9726, 0.3722, 0.4385], ["B", 0.1508, 0.1878, 0.5433], ["B", 0.5277, 0.0502, 0.4135], ["O", 0.5556, 0.3312, 0.4812], ["B", 0.4514, 0.3165, 0.8682], ["O", 0.285, 0.7522, 0.6146], ["O", 0.1363, 0.742, 0.5507], ["O", 0.2113, 0.1876, 0.2544], ["O", 0.4795, 0.9612, 0.7628], ["B", 0.7348, 0.9301, 0.6984], ["O", 0.2176, 0.3814, 0.8759], ["O", 0.1915, 0.1059, 0.5678], ["O", 0.4992, 0.6107, 0.7818], ["O", 0.0202, 0.488, 0.4656], ["O", 0.3798, 0.6074, 0.4287], ["La", 0.5045, 0.3622, 0.641], ["O", 0.3544, 0.7963, 0.8446], ["O", 0.5375, 0.4388, 0.8599], ["O", 0.1543, 0.1798, 0.4935], ["O", 0.2375, 0.0013, 0.6355], ["O", 0.2496, 0.6023, 0.6834], ["B", 0.7749, 0.1735, 0.4034], ["O", 0.7293, 0.1068, 0.8128], ["O", 0.5112, 0.942, 0.4383], ["B", 0.5468, 0.3375, 0.5308], ["O", 0.8193, 0.087, 0.4069], ["O", 0.7674, 0.7791, 0.8228], ["O", 0.1587, 0.869, 0.4812], ["B", 0.1895, 0.6628, 0.5759], ["O", 0.3621, 0.1932, 0.8732], ["La", 0.3293, 0.9937, 0.8259], ["La", 0.4743, 0.2954, 0.2563], ["O", 0.4833, 0.587, 0.5152], ["O", 0.2771, 0.2491, 0.7739], ["O", 0.7148, 0.5007, 0.6819], ["La", 0.4596, 0.0118, 0.6118], ["O", 0.4919, 0.2257, 0.5603], ["La", 0.6808, 0.5702, 0.7747], ["La", 0.4738, 0.8007, 0.5008], ["O", 0.1285, 0.7384, 0.8597], ["B", 0.1576, 0.039, 0.6123], ["B", 0.1624, 0.1411, 0.7967], ["O", 0.7132, 0.8657, 0.5144], ["La", 0.3292, 0.1092, 0.4823], ["B", 0.7838, 0.8002, 0.4994], ["B", 0.2811, 0.2159, 0.3626], ["O", 0.9311, 0.8718, 0.8863], ["B", 0.8223, 0.6111, 0.2491], ["O", 0.8358, 0.2737, 0.6616], ["O", 0.4173, 0.5958, 0.8831], ["B", 0.0372, 0.828, 0.2438], ["B", 0.5868, 0.5833, 0.2302], ["O", 0.1197, 0.784, 0.2608], ["B", 0.6468, 0.1044, 0.8443], ["O", 0.4453, 0.1781, 0.772], ["O", 0.2583, 0.6229, 0.5417], ["B", 0.9514, 0.567, 0.604], ["O", 0.2469, 0.8709, 0.7439], ["B", 0.1383, 0.3138, 0.8365], ["O", 0.8429, 0.3108, 0.4178], ["B", 0.8825, 0.4364, 0.7906], ["O", 0.718, 0.0413, 0.683], ["O", 0.619, 0.9414, 0.5736], ["O", 0.8979, 0.7451, 0.2391], ["La", 0.3268, 0.4756, 0.7337], ["O", 0.0063, 0.1803, 0.2806], ["B", 0.2795, 0.5211, 0.8801], ["O", 0.2637, 0.1918, 0.4112], ["O", 0.155, 0.1809, 0.3391], ["La", 0.103, 0.377, 0.6371], ["La", 0.2126, 0.4408, 0.4918], ["O", 0.8676, 0.5437, 0.5668], ["O", 0.7534, 0.4055, 0.7887], ["O", 0.6833, 0.3654, 0.3134], ["H", 0.9881, 0.1759, 0.246], ["H", 0.777, 0.3372, 0.2072], ["H", 0.7265, 0.7711, 0.224], ["H", 0.0729, 0.6879, 0.2668], ["H", 0.4585, 0.5396, 0.8768], ["H", 0.7815, 0.9124, 0.8955], ["H", 0.9935, 0.8559, 0.905], ["H", 0.6389, 0.8436, 0.9183]]}, "definitions": "The barrier for holes is the channel's valence edge less the insulator's, and that for electrons is the insulator's conduction edge less the channel's. By our own rule, the glass's valence edge passes over one filled level for every 20 anions, which in oxides usually puts it 0.2 to 0.7 eV under the highest, and with nitrogen can put it further. Its conduction edge passes over up to as many empty levels that are spread over fewer than ten atoms.", "run_times": ["r²SCAN and HSE06 on the channel in our DFT code, 2 runs (3 to 12 atoms): 24 to 45 s each on 16 vCPUs (AMD EPYC, Intel Xeon).", "melt, quench and vibrations of the glass with PET-MAD, 6 runs (115 atoms): 2,564 to 2,788 s each on 4 vCPUs (AMD EPYC).", "r²SCAN relaxation of the glass in our DFT code, 6 runs (115 atoms): 233 to 749 s each on 16 vCPUs (AMD EPYC).", "levels of the glass in our DFT code, once with HSE06 and twice with dielectric-dependent PBE0, 6 runs (115 atoms): 263 to 948 s each on 16 vCPUs (AMD EPYC, Intel Xeon).", "melt and quench of the film with PET-MAD, 16 runs (147 atoms): 2,411 to 3,089 s each on 4 vCPUs (AMD EPYC).", "relaxation of the sheet on the film with PET-MAD and D3, 16 runs (183 atoms): 415 to 739 s each on 4 vCPUs (AMD EPYC).", "r²SCAN+rVV10 relaxation of the stack in our DFT code, 16 runs (183 atoms): 76 to 324 s each on 16 vCPUs (AMD EPYC, Intel Xeon)."]}